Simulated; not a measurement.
{"formula": "Sr4Fe3IrSi4", "space_group": "Pm", "property": "altermagnetism and spin splitting", "method": {"name": "r²SCAN+rVV10", "program": "dft", "known_error": "Its classing of a given order agreed with a second analysis for all 137 antiferromagnets in our tests, so it is as sure as the calculated order and structure."}, "notes": ["These values belong to the calculated collinear order, which may well not be the real one, and another order would have others.", "The values leave out spin–orbit coupling.", "The remaining notes are on the crystal's structure and ground state.", "r²SCAN puts the magnetic metals Cr, Fe and Co too low in energy beside many of their compounds, so one that has been made can seem unstable, most of all where that element is among its competing phases.", "r²SCAN+rVV10 can give a metal moments that are too large, or that the real one lacks, and can choose the wrong order."], "values": {"is_altermagnet": false, "largest_spin_moment_within_a_sphere_μB": 2.45}, "structure": {"cell": {"a": 3.961, "b": 3.993, "c": 18.016, "beta": 90.45}, "sites": [["Sr", "1a", 0, 0, 0], ["Sr", "1a", 0.0204, 0, 0.5006], ["Sr", "1b", 0.494, 0.5, 0.8069], ["Sr", "1b", 0.5102, 0.5, 0.3053], ["Fe", "1a", 0.484, 0, 0.6525], ["Fe", "1a", 0.505, 0, 0.1502], ["Fe", "1b", 0.0308, 0.5, 0.6552], ["Ir", "1b", 0.0055, 0.5, 0.1523], ["Si", "1a", 0.0075, 0, 0.2231], ["Si", "1a", 0.9863, 0, 0.7263], ["Si", "1b", 0.5031, 0.5, 0.0801], ["Si", "1b", 0.5292, 0.5, 0.5818]], "relaxed_in": "r²SCAN+rVV10", "starting_structure": "a calculated one, made by putting other elements into a structure from the Materials Project or the Crystallography Open Database and relaxing it with the learned potential PET-OMat"}, "ground_state": {"method": "r²SCAN+rVV10", "program": "dft", "energy_above_hull_meV_per_atom": 114, "magnetic_order": "antiferromagnetic"}, "notes_on_the_results": {"notes": ["In the calculated order, spins are parallel out to 2.69 Å, and opposed in all of the Fe1–Fe3 pairs at 2.95 Å and in all of the Fe1–Fe1 pairs at 3.96 Å. An element's sites are numbered as they come in the structure. The real crystal's pattern can be another.", "It isn't an altermagnet, since a translation takes one spin's atoms to the other's, which makes the two spins' bands the same at every k-point. None of the orders that were searched is one.", "The remaining notes are on the crystal's structure and ground state.", "The crystal's relaxation began in space group P-4m2 with 12 atoms in the primitive cell, and didn't keep that symmetry."]}}